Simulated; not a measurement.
{"formula": "C16H20Cl2NiO10", "space_group": "P-1", "property": "refractive index and optical absorption", "method": {"name": "r²SCAN+rVV10 by independent particles, moved to HSE06's gap, without excitons, local fields, phonons or spin–orbit coupling", "program": "dft", "known_error": "We have no test on magnets, and in our tests on 54 other crystals with direct gaps over 1.2 eV, it missed the refractive index measured below the gap by 3% on average."}, "notes": ["In a magnet one shift for all transitions is crude, and those within an ion's own shell, which colour many such crystals, are missing.", "The onsets share the error of HSE06's gap. In our tests on 44 magnetic insulators of 3d metals, HSE06 missed the measured gap, mostly an edge of absorption, by 0.7 eV on average, and was usually too wide.", "Coordinates of k are in the reciprocal axes of the conventional cell.", "The remaining notes are on the crystal's structure and ground state.", "Without a U, the gap in r²SCAN+rVV10 of a compound with moments on an open d shell can be several times too narrow.", "r²SCAN+rVV10 can choose the wrong magnetic order, or give one to a crystal that really has none."], "caution": "The crystal's structure or ground state is in some doubt; see the notes after the results.", "values": {"refractive_index_at_long_wavelengths": 1.69, "electronic_permittivity": 2.85, "refractive_index_at_589_nm": 1.72, "refractive_index_at_589_nm_by_polarisation": {"at 47° from a": 1.5, "at 34° from b": 1.78, "at 43° from c": 1.86}, "birefringence_at_long_wavelengths": 0.333, "birefringence_at_589_nm": 0.365, "abbe_number": 31, "onset_of_direct_absorption_at_1_per_μm_eV": 4.79, "onset_above_band_gap_eV": 0.44, "onset_of_direct_absorption_at_10_per_μm_eV": 4.91, "direct_absorption_at_589_nm_per_μm": 0, "efficiency_of_an_ideal_solar_cell_0.5_μm_thick_by_direct_absorption_percent": 0.0}, "structure": {"cell": {"a": 4.825, "b": 5.531, "c": 18.029, "alpha": 95.65, "beta": 91.36, "gamma": 94.93}, "sites": [["Ni", "1a", 0, 0, 0], ["H", "2i", 0.1308, 0.5325, 0.4171], ["H", "2i", 0.1682, 0.1963, 0.6671], ["H", "2i", 0.1568, 0.8205, 0.2287], ["H", "2i", 0.1901, 0.7446, 0.0995], ["H", "2i", 0.1731, 0.5808, 0.7489], ["H", "2i", 0.2428, 0.3876, 0.0471], ["H", "2i", 0.4065, 0.9803, 0.1029], ["H", "2i", 0.4122, 0.4552, 0.8084], ["H", "2i", 0.4437, 0.2719, 0.9861], ["H", "2i", 0.4519, 0.5536, 0.3139], ["C", "2i", 0.032, 0.033, 0.672], ["C", "2i", 0.0386, 0.8324, 0.6194], ["C", "2i", 0.1355, 0.3776, 0.3755], ["C", "2i", 0.123, 0.6721, 0.8654], ["C", "2i", 0.1502, 0.9764, 0.27], ["C", "2i", 0.319, 0.3877, 0.3173], ["C", "2i", 0.3054, 0.618, 0.7996], ["C", "2i", 0.3274, 0.1869, 0.2645], ["O", "2i", 0.0955, 0.4672, 0.1315], ["O", "2i", 0.2047, 0.8513, 0.9116], ["O", "2i", 0.2832, 0.8655, 0.0699], ["O", "2i", 0.2531, 0.3109, 0.9956], ["O", "2i", 0.4996, 0.1781, 0.2058], ["Cl", "2i", 0.2674, 0.8487, 0.5469]], "relaxed_in": "r²SCAN+rVV10", "starting_structure": "a measured one from the Crystallography Open Database"}, "ground_state": {"method": "r²SCAN+rVV10", "program": "dft", "energy_above_hull_meV_per_atom": 202, "magnetic_order": "ferromagnetic", "kind_of_order_is_decided_in_this_method": false}, "notes_on_the_results": {"notes": ["Every transition is moved up by 1.10 eV, which makes the least direct gap 4.50 eV, as in HSE06. The band gap in HSE06 is 4.35 eV, and without a phonon or the flip of a spin nothing is absorbed between the two.", "The transition across r²SCAN+rVV10's least direct gap, at the zone-boundary point k = (0.5, 0, −0.5), is forbidden or nearly so: its Kane energy 2|p|²/m is under 0.01 eV. The first transition at that point whose mean Kane energy is 1 eV or more lies 0.30 eV higher.", "Some polarisation reaches 1 per μm at 4.77 eV, and at 6.01 eV all of them do, a spread of 1.24 eV. The first polarisation lies at 46° from b and the last at 36° from a, 68° apart.", "Up to 12 eV, the mean ε₂, smoothed by 0.1 eV, has 5 peaks, of which the lowest in energy and the most prominent are 2.5 at 5.8 eV, 3.1 at 6.4 eV, 1.7 at 8.1 eV and 2.2 at 10.8 eV.", "The remaining notes are on the crystal's structure and ground state.", "Its volume ends 7% smaller than in the measured structure from which it began. The calculation leaves out thermal and zero-point expansion.", "The magnetic order is undecided, since the lowest states are too close to rank with confidence."]}, "run_times": {"this_property": ["HSE06 single point with band energies (49 atoms, 12 k-points, bands at 6 k-points, spin-polarised): 60 s on 16 vCPUs (AMD EPYC).", "r²SCAN+rVV10 single point with independent-particle optics (49 atoms, 96 k-points, 24-point k-mesh for the optics, 211 bands, k·p interpolation between the k-points, spin-polarised): 83 s on 16 vCPUs (AMD EPYC).", "r²SCAN+rVV10 single point with independent-particle optics (49 atoms, 96 k-points, 1 k-point for the optics, 74 empty bands, spin-polarised): 3.0 min on 16 vCPUs (AMD EPYC).", "Together these used 87 vCPU-minutes."]}}